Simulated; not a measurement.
{"formula": "C30H44S4", "space_group": "P-1", "property": "refractive index and optical absorption", "method": {"name": "r²SCAN+rVV10 by independent particles, moved to HSE06's gap, without excitons, local fields, phonons or spin–orbit coupling", "program": "dft", "known_error": "In our tests on three crystals of molecules or rare-gas atoms the refractive index was 6 to 9% too high, partly because their relaxed cells are denser than the measured ones."}, "notes": ["Local fields, which are strong in a molecule or a molecular ion, would lower the index most along its bonds, and can halve the birefringence.", "The onsets rest on HSE06's gap, which is too narrow in such crystals, and leave out excitons, which lower a real edge and so take back much of that error, or reverse it. In our two tests, that gap lay 0.3 and 0.4 eV above the measured edge of absorption.", "Coordinates of k are in the reciprocal axes of the conventional cell.", "The remaining notes are on the crystal's structure and ground state.", "In a crystal of molecules, the gap in r²SCAN+rVV10 was typically 35 to 45% narrower than by G₀W₀ in our tests."], "caution": "Some of these results are doubtful; see the notes after them.", "structure": {"cell": {"a": 8.284, "b": 8.941, "c": 10.487, "alpha": 112.02, "beta": 92.75, "gamma": 107.45}, "sites": [["C", "2i", 0.0249, 0.2903, 0.1048], ["C", "2i", 0.0369, 0.8423, 0.8546], ["C", "2i", 0.0501, 0.7419, 0.392], ["C", "2i", 0.0645, 0.0996, 0.2274], ["C", "2i", 0.1387, 0.3706, 0.6455], ["C", "2i", 0.1609, 0.6898, 0.4757], ["C", "2i", 0.2175, 0.921, 0.902], ["C", "2i", 0.2475, 0.3222, 0.7339], ["C", "2i", 0.2554, 0.2041, 0.2711], ["C", "2i", 0.2896, 0.8487, 0.9761], ["C", "2i", 0.3501, 0.8016, 0.5146], ["C", "2i", 0.3542, 0.1423, 0.3552], ["C", "2i", 0.4345, 0.4406, 0.778], ["C", "2i", 0.4557, 0.749, 0.6017], ["C", "2i", 0.4692, 0.9322, 0.0204], ["H", "2i", 0.0079, 0.1015, 0.3204], ["H", "2i", 0.0463, 0.9641, 0.1651], ["H", "2i", 0.0625, 0.8768, 0.4511], ["H", "2i", 0.0993, 0.7366, 0.2956], ["H", "2i", 0.111, 0.6927, 0.5714], ["H", "2i", 0.1565, 0.3745, 0.1244], ["H", "2i", 0.15, 0.5053, 0.7019], ["H", "2i", 0.1482, 0.5553, 0.4152], ["H", "2i", 0.1902, 0.3632, 0.5497], ["H", "2i", 0.1914, 0.3243, 0.827], ["H", "2i", 0.2401, 0.1889, 0.6752], ["H", "2i", 0.2726, 0.3393, 0.3333], ["H", "2i", 0.2984, 0.1449, 0.4484], ["H", "2i", 0.3116, 0.2005, 0.178], ["H", "2i", 0.3392, 0.0076, 0.2934], ["H", "2i", 0.3627, 0.9365, 0.5729], ["H", "2i", 0.4008, 0.7539, 0.6958], ["H", "2i", 0.4025, 0.7954, 0.4192], ["H", "2i", 0.4438, 0.5734, 0.839], ["H", "2i", 0.4422, 0.6137, 0.5432], ["H", "2i", 0.4938, 0.438, 0.6867], ["H", "2i", 0.4889, 0.5952, 0.158], ["S", "2i", 0.1328, 0.6816, 0.9895], ["S", "2i", 0.3694, 0.0937, 0.8878]], "relaxed_in": "r²SCAN+rVV10", "starting_structure": "a measured one from the Crystallography Open Database"}, "values": {"refractive_index_at_long_wavelengths": 1.79, "electronic_permittivity": 3.21, "refractive_index_at_589_nm": 1.86, "refractive_index_at_589_nm_by_polarisation": {"at 48° from c": 1.63, "at 36° from b": 1.9, "at 42° from a": 2.02}, "birefringence_at_long_wavelengths": 0.302, "birefringence_at_589_nm": 0.395, "abbe_number": 14, "onset_of_direct_absorption_at_1_per_μm_eV": 3.61, "onset_above_band_gap_eV": 0.07, "onset_of_direct_absorption_at_10_per_μm_eV": 3.61, "direct_absorption_at_589_nm_per_μm": 0, "efficiency_of_an_ideal_solar_cell_0.5_μm_thick_by_direct_absorption_percent": 0.7}, "ground_state": {"method": "r²SCAN+rVV10", "program": "dft", "energy_above_hull_meV_per_atom": 77, "magnetic_order": "none"}, "notes_on_the_results": {"notes": ["Every transition is moved up by 0.60 eV, which makes the least direct gap 3.61 eV, as in HSE06. The band gap in HSE06 is 3.54 eV, and without phonons nothing is absorbed between the two.", "The transition across r²SCAN+rVV10's least direct gap, at the zone-boundary point k = (0.5, −0.5, 0.5), is allowed: its Kane energy 2|p|²/m is 2.21 eV, as a mean over polarisations.", "Some polarisation reaches 1 per μm at 3.61 eV, but from 4.28 to 4.82 eV none does, and only at 5.73 eV do they all. The first polarisation lies at 35° from a and the last at 50° from c, 61° apart. In between, the strongest absorption falls back to 0.00 per μm, at 4.30 eV.", "Up to 11 eV, the mean ε₂, smoothed by 0.1 eV, has 5 peaks, of which the lowest in energy and the most prominent are 5.0 at 3.7 eV, 2.1 at 4.1 eV, 1.3 at 6.6 eV and 2.5 at 7.4 eV.", "A weaker band lies below the main absorption, and the onset at 1 per μm may be either's."]}, "run_times": {"this_property": ["HSE06 single point with band energies (78 atoms, 18 k-points, bands at 6 k-points): 41 s on 32 vCPUs (Intel Xeon).", "r²SCAN+rVV10 single point with independent-particle optics (78 atoms, 36 k-points, 268 bands, k·p interpolation between the k-points): 36 s on 16 vCPUs (AMD EPYC).", "r²SCAN+rVV10 single point with independent-particle optics (78 atoms, 36 k-points, 1 k-point for the optics, 105 empty bands): 68 s on 16 vCPUs (Intel Xeon).", "Together these used 50 vCPU-minutes."]}}